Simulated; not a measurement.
{"formula": "Ba2SrCa7", "space_group": "Cmmm", "property": "magnetic moments under pressure", "method": {"name": "r²SCAN, from cells of slightly less and more volume with the shape and atoms relaxed, at 0 K", "program": "dft", "known_error": "In our tests of r²SCAN on three strongly magnetic metals, the net moment's fall with pressure was within 12% of the measured one in two of them, but three times too small in YFe₂, and in 29 crystals whose d ln m/d ln V was 1 or more, another meta-GGA found no magnetic order in half, and typically differed by a factor of two in the rest."}, "caution": "Some of these results are doubtful; see the notes after them.", "values": {"log_moment_slope_with_log_volume": -0.11, "hydrostatic_bulk_modulus_GPa": 12.9}, "structure": {"cell": {"a": 7.511, "b": 33.719, "c": 3.926}, "sites": [["Ba", "4i", 0, 0.207, 0], ["Sr", "2c", 0.5, 0, 0.5], ["Ca", "2a", 0, 0, 0], ["Ca", "4j", 0, 0.3183, 0.5], ["Ca", "8p", 0.249, 0.4029, 0]], "relaxed_in": "r²SCAN", "starting_structure": "a calculated one from the Alexandria database"}, "ground_state": {"method": "r²SCAN", "program": "dft", "energy_above_hull_meV_per_atom": 78, "magnetic_order": "ferromagnetic", "kind_of_order_is_decided_in_this_method": false}, "notes_on_the_results": {"notes": ["With 2% less and more volume (steps of 0.02 in ln V), and the shape and atoms relaxed, in the same magnetic order, the pressure changes by +0.27 and −0.25 GPa, which is a bulk modulus of 12.9 GPa. Each 1% of volume changes a by 0.29%, b by 0.28% and c by 0.43%.", "The integral of the spin density's size, which is 0.55 μB per atom, changes by +0.21% when squeezed and by −0.22% when stretched, so d ln m/d ln V is −0.11. The net moment changes by −0.007 and +0.011 μB per formula unit.", "Its elastic constants didn't settle whether the structure is mechanically stable, and these results are for it with its symmetry kept.", "The remaining notes are on the crystal's structure and ground state.", "DFT often gives a metal weak moments that the real one lacks, so this one's may not be real.", "In its magnetic order, a distortion shifts atoms by up to 0.02 Å, which is averaged out in the structure that is given."]}, "run_times": {"this_property": ["r²SCAN relaxation in a fixed cell, 6 runs (10 atoms, 180 k-points, spin-polarised): from 94 s to 5.6 min (both of those: 3 steps) on 16 vCPUs, summing to 19 min."]}}